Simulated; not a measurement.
{"material": "amorphous SiO₂/largely crystalline HfO₂ with an oxide layer of 50% Lu and 50% Mg", "family": "dipole layers between amorphous silica and largely crystalline hafnia", "design": {"dopant": "Mg", "codopant": "Lu", "share": 50}, "added_cations_1e14_per_cm2": {"Lu": 3.63, "Mg": 3.63}, "method": "Learned potentials made this structure. NEP89 quenched the two films, and PET-MAD relaxed them, and then, with every mass set to 25 u, melted the middle of the stack at 5000 K, held it at 3200 K for 4.5 ps, cooled it to 1400 K in 9 ps and then to 100 K, and relaxed it. r²SCAN at 500 eV (PAW, Γ point, dipole correction) then relaxed it for up to 12 steps, towards 0.12 eV/Å. Atoms tagged 0 stayed where the potentials put them, and those tagged 2 moved as one body. The undoped stacks' and crystalline oxides' values were calculated beforehand in the DFT code, with the same PAW files. A threshold shift is the vacuum step of a blank, which is the same stack with a layer of HfO₂, less this stack's.", "check_against_measurements": "This method missed its check: for six elements, differences between mean shifts were 0.32 V off, where 0.25 was allowed and predicting no change gives 0.44. That supports a large change's direction, and not its size. The other quantities are unchecked. No measured shift was compared for Lu.", "limits": "There is no silicon channel, gate metal or fixed charge, and the layer was put at the interface by hand. The potentials have no explicit long-range electrostatics. PET-MAD's energies favour large dipoles more than r²SCAN's do, so it probably exaggerates differences between layers. The slab's free faces can set its gap. The melt's height is fixed by an assumed volume for each oxide, which the added thickness mostly repeats.", "note": "This is one small glass. Its step scatters from glass to glass by 0.6 to 1.2 V, depending on the layer, so only the mean of many is a prediction. A state's shares are as the DFT code divides it among the atoms, and another division would give other shares.", "zero_of_the_shifts": "The blank only adds HfO₂ to HfO₂, which should shift nothing, yet its vacuum step lies 0.26 ± 0.05 V from that of the stack with no layer, for an unknown cause. So the zero of these shifts is unsure by about that much, and those from the blank were mostly more negative than the measured ones.", "threshold_shift_of_all_cells_V": {"mean": -0.289, "standard_error": 0.077, "cells": 128, "mean_from_the_stack_with_no_layer": -0.025}, "r2SCAN": {"vacuum_step_hafnia_less_silica_eV": -0.79, "slab_gap_eV": 4.135, "highest_filled_state_shares": {"O": 0.94, "Si": 0.0, "Hf": 0.05, "Mg": 0.01, "Lu": 0.0}, "lowest_empty_state_shares": {"O": 0.62, "Si": 0.09, "Hf": 0.06, "Mg": 0.14, "Lu": 0.09}, "threshold_shift_V": -0.703, "largest_force_left_eV_per_angstrom": 0.069, "dopants": {"Lu": {"effective_coordination_number": 5.05, "oxygen_bond_angstrom": 2.193, "share_of_its_oxygens_on_Si": 0.55, "share_of_its_oxygens_on_Hf": 0.7}, "Mg": {"effective_coordination_number": 3.5, "oxygen_bond_angstrom": 1.926, "share_of_its_oxygens_on_Si": 0.43, "share_of_its_oxygens_on_Hf": 0.71}}, "Si_O_Si_bridges": 38, "oxygens_on_one_Si": 20, "O_O_bonds": 0}, "HSE06_on_that_structure": {"vacuum_step_hafnia_less_silica_eV": -0.882, "slab_gap_eV": 5.16}, "structure_from_the_learned_potentials": {"cell_angstrom": [10.5, 10.5, 29.0], "elements": "O Si Si O O Si Si O O Si O O Si O O O O O Si O O O O O O O O O Si O O Si O O O Si Si O O O Si O O O Si O O Si O O Si Si Si O Si O O O O Si O O Si Si Si O Si Si O O O O Hf Hf O Hf Hf O O O Hf Hf O O O O O O O O O O Hf O O O Hf Hf Hf O O O O O O Hf O Hf O O O O O O O O O Hf Hf Hf O O O Hf O O O Hf O O Hf Hf Hf O O Hf O O Hf O O Hf O Hf O O Mg O O Mg O Mg Mg O Lu O Lu O O O Lu Lu", "tags": "100010111110100100110000101010101110111100001000010111000110101000100110121112112212122212122221121221112221121211222221211111121211212222111122111111111111111111", "positions_angstrom": [[10.196, 0.029, 10.251], [2.773, 7.508, 6.322], [5.548, 6.995, 7.126], [3.584, 1.217, 8.067], [4.181, 10.074, 10.242], [3.217, 6.475, 8.832], [10.496, 4.688, 10.743], [2.425, 1.386, 10.638], [9.342, 7.643, 14.913], [8.933, 6.35, 13.914], [8.304, 2.534, 9.378], [2.497, 7.604, 7.922], [2.989, 8.139, 15.249], [8.548, 8.969, 6.164], [0.393, 4.509, 6.901], [9.701, 2.505, 14.913], [6.854, 7.806, 7.638], [10.115, 5.268, 9.264], [3.744, 1.036, 9.709], [4.722, 5.128, 13.898], [9.142, 8.653, 8.734], [6.147, 5.694, 6.364], [2.276, 0.732, 5.935], [8.913, 0.657, 7.701], [0.884, 3.368, 10.948], [10.33, 0.14, 5.557], [0.778, 1.378, 12.824], [8.212, 4.478, 7.608], [0.191, 1.322, 14.38], [4.796, 1.503, 5.785], [9.042, 4.326, 11.363], [2.027, 4.667, 6.854], [3.01, 7.014, 10.389], [9.956, 10.334, 14.571], [4.904, 2.117, 10.054], [0.05, 9.358, 9.155], [5.323, 3.665, 9.816], [0.776, 1.252, 17.904], [8.914, 7.098, 12.485], [1.778, 8.347, 12.144], [6.69, 4.342, 7.065], [7.545, 0.778, 5.441], [4.416, 7.71, 6.17], [2.776, 3.269, 6.445], [8.814, 0.304, 11.126], [5.593, 3.934, 8.207], [2.401, 5.958, 5.887], [9.656, 5.201, 7.716], [9.346, 6.672, 7.105], [8.54, 1.779, 11.776], [8.824, 0.057, 6.169], [1.781, 2.303, 11.841], [1.485, 7.299, 10.968], [0.718, 8.085, 9.839], [1.202, 10.078, 6.262], [2.55, 5.073, 8.343], [4.798, 6.534, 8.486], [0.828, 5.918, 11.414], [4.277, 4.681, 10.428], [6.364, 1.635, 6.198], [6.612, 3.726, 10.881], [6.475, 1.238, 7.78], [8.102, 3.102, 10.903], [3.366, 1.736, 6.552], [7.773, 1.135, 8.763], [0.888, 9.844, 7.853], [6.336, 6.184, 18.774], [8.456, 7.984, 7.43], [6.737, 3.186, 5.953], [2.868, 3.019, 12.769], [7.589, 0.118, 10.018], [1.851, 8.677, 5.669], [4.782, 9.133, 19.308], [4.571, 2.282, 23.133], [0.873, 3.728, 18.493], [8.17, 3.363, 19.4], [0.837, 5.644, 19.243], [2.82, 1.133, 23.557], [10.335, 7.47, 19.336], [4.964, 7.139, 18.626], [2.818, 10.199, 22.03], [6.323, 10.198, 22.028], [3.031, 2.083, 19.305], [4.57, 3.535, 21.552], [6.163, 4.902, 19.816], [6.323, 8.825, 23.498], [9.821, 8.824, 23.51], [8.081, 8.787, 21.547], [10.251, 5.444, 13.973], [2.818, 6.386, 23.559], [2.85, 9.725, 19.71], [4.571, 0.81, 21.742], [9.818, 4.944, 22.034], [8.07, 6.063, 21.739], [6.321, 1.133, 23.556], [6.89, 5.537, 17.389], [7.795, 4.372, 16.112], [4.57, 7.532, 23.13], [0.95, 2.09, 19.677], [1.062, 8.786, 21.547], [8.073, 3.537, 21.55], [6.214, 3.247, 15.824], [8.504, 9.154, 17.532], [9.496, 2.118, 19.914], [1.069, 0.814, 21.741], [2.817, 4.946, 22.037], [4.569, 6.06, 21.744], [0.25, 2.898, 16.661], [4.127, 1.806, 16.193], [6.322, 3.574, 23.504], [9.794, 4.949, 16.547], [8.072, 0.813, 21.738], [4.856, 10.43, 17.829], [7.164, 0.528, 15.842], [1.069, 3.535, 21.554], [2.816, 8.826, 23.498], [6.32, 6.385, 23.557], [8.072, 2.28, 23.132], [6.32, 4.946, 22.034], [8.196, 9.396, 15.677], [4.571, 8.785, 21.547], [7.396, 7.146, 19.397], [2.786, 5.072, 19.901], [5.95, 1.51, 16.98], [9.986, 10.06, 19.979], [1.603, 6.391, 17.544], [9.546, 4.874, 19.901], [8.072, 7.532, 23.13], [3.917, 6.868, 15.781], [9.816, 3.572, 23.508], [8.615, 8.673, 19.422], [5.465, 7.007, 14.232], [1.067, 7.533, 23.131], [8.6, 2.975, 17.443], [9.817, 6.381, 23.559], [9.82, 10.194, 22.032], [9.82, 1.129, 23.559], [1.068, 6.061, 21.743], [4.361, 3.53, 19.331], [6.482, 9.827, 19.941], [1.787, 4.153, 15.765], [0.806, 5.852, 15.655], [2.82, 3.575, 23.509], [1.069, 2.279, 23.136], [6.696, 8.235, 15.128], [4.175, 4.399, 17.564], [3.54, 6.222, 17.627], [5.754, 7.649, 12.274], [1.381, 1.463, 15.487], [7.524, 8.148, 11.772], [3.936, 8.502, 13.933], [4.123, 4.338, 12.272], [1.056, 8.96, 19.611], [2.731, 9.194, 16.395], [3.976, 3.787, 15.496], [1.538, 7.595, 14.723], [3.964, 8.681, 11.733], [7.555, 5.649, 14.43], [6.169, 2.504, 18.82], [8.694, 9.631, 12.199], [10.477, 8.661, 13.371], [2.758, 0.587, 17.207]]}, "structure_after_r2SCAN": {"cell_angstrom": [10.5, 10.5, 29.0], "elements": "O Si Si O O Si Si O O Si O O Si O O O O O Si O O O O O O O O O Si O O Si O O O Si Si O O O Si O O O Si O O Si O O Si Si Si O Si O O O O Si O O Si Si Si O Si Si O O O O Hf Hf O Hf Hf O O O Hf Hf O O O O O O O O O O Hf O O O Hf Hf Hf O O O O O O Hf O Hf O O O O O O O O O Hf Hf Hf O O O Hf O O O Hf O O Hf Hf Hf O O Hf O O Hf O O Hf O Hf O O Mg O O Mg O Mg Mg O Lu O Lu O O O Lu Lu", "tags": "100010111110100100110000101010101110111100001000010111000110101000100110121112112212122212122221121221112221121211222221211111121211212222111122111111111111111111", "positions_angstrom": [[10.207, 0.034, 10.25], [2.773, 7.508, 6.322], [5.548, 6.995, 7.126], [3.584, 1.217, 8.067], [4.221, 10.083, 10.159], [3.217, 6.475, 8.832], [10.51, 4.703, 10.737], [2.458, 1.393, 10.631], [9.449, 7.781, 14.85], [9.028, 6.498, 13.841], [8.312, 2.538, 9.365], [2.497, 7.604, 7.922], [3.098, 8.321, 15.182], [8.548, 8.969, 6.164], [0.393, 4.509, 6.901], [9.776, 2.677, 14.851], [6.854, 7.806, 7.638], [10.115, 5.268, 9.264], [3.769, 1.057, 9.697], [4.749, 5.289, 13.819], [9.142, 8.653, 8.734], [6.147, 5.694, 6.364], [2.276, 0.732, 5.935], [8.913, 0.657, 7.701], [0.878, 3.364, 10.869], [10.33, 0.14, 5.557], [0.811, 1.438, 12.784], [8.212, 4.478, 7.608], [0.26, 1.478, 14.356], [4.796, 1.503, 5.785], [9.057, 4.362, 11.361], [2.027, 4.667, 6.854], [3.018, 7.023, 10.376], [10.033, 10.495, 14.572], [4.926, 2.132, 10.056], [0.05, 9.358, 9.155], [5.328, 3.682, 9.815], [0.856, 1.478, 17.847], [9.052, 7.226, 12.402], [1.824, 8.388, 12.103], [6.69, 4.342, 7.065], [7.545, 0.778, 5.441], [4.416, 7.71, 6.17], [2.776, 3.269, 6.445], [8.836, 0.363, 11.133], [5.593, 3.934, 8.207], [2.401, 5.958, 5.887], [9.656, 5.201, 7.716], [9.346, 6.672, 7.105], [8.549, 1.837, 11.763], [8.824, 0.057, 6.169], [1.805, 2.354, 11.791], [1.499, 7.314, 10.967], [0.716, 8.083, 9.836], [1.202, 10.078, 6.262], [2.55, 5.073, 8.343], [4.798, 6.534, 8.486], [0.879, 5.912, 11.394], [4.278, 4.713, 10.387], [6.364, 1.635, 6.198], [6.632, 3.774, 10.845], [6.475, 1.238, 7.78], [8.115, 3.147, 10.878], [3.366, 1.736, 6.552], [7.773, 1.135, 8.763], [0.888, 9.844, 7.853], [6.417, 6.42, 18.683], [8.456, 7.984, 7.43], [6.737, 3.186, 5.953], [2.866, 3.12, 12.697], [7.609, 0.132, 10.03], [1.851, 8.677, 5.669], [4.868, 9.359, 19.225], [4.645, 2.536, 23.038], [0.946, 3.952, 18.42], [8.263, 3.582, 19.328], [0.901, 5.873, 19.156], [2.894, 1.387, 23.463], [10.408, 7.698, 19.244], [5.048, 7.372, 18.546], [2.892, 10.453, 21.935], [6.397, 10.452, 21.934], [3.122, 2.305, 19.215], [4.644, 3.789, 21.457], [6.234, 5.143, 19.722], [6.397, 9.079, 23.404], [9.895, 9.078, 23.415], [8.156, 9.041, 21.452], [10.311, 5.55, 13.936], [2.892, 6.64, 23.464], [2.926, 9.964, 19.587], [4.645, 1.064, 21.648], [9.892, 5.198, 21.94], [8.144, 6.316, 21.644], [6.396, 1.387, 23.462], [6.949, 5.778, 17.286], [7.875, 4.589, 16.044], [4.644, 7.786, 23.035], [1.035, 2.322, 19.612], [1.136, 9.04, 21.452], [8.147, 3.791, 21.455], [6.297, 3.466, 15.769], [8.557, 9.322, 17.419], [9.586, 2.35, 19.857], [1.144, 1.067, 21.646], [2.891, 5.2, 21.942], [4.643, 6.314, 21.649], [0.327, 3.103, 16.605], [4.212, 2.01, 16.123], [6.396, 3.828, 23.41], [9.862, 5.181, 16.525], [8.146, 1.067, 21.643], [4.951, 10.647, 17.746], [7.233, 0.717, 15.755], [1.143, 3.789, 21.459], [2.89, 9.079, 23.403], [6.394, 6.638, 23.462], [8.146, 2.534, 23.037], [6.394, 5.2, 21.939], [8.276, 9.602, 15.567], [4.645, 9.039, 21.452], [7.483, 7.368, 19.314], [2.864, 5.318, 19.808], [6.039, 1.72, 16.902], [10.055, 10.295, 19.878], [1.683, 6.62, 17.462], [9.617, 5.106, 19.81], [8.146, 7.786, 23.035], [4.044, 7.074, 15.732], [9.89, 3.826, 23.413], [8.687, 8.905, 19.325], [5.569, 7.14, 14.163], [1.141, 7.787, 23.036], [8.685, 3.19, 17.364], [9.891, 6.635, 23.464], [9.895, 10.448, 21.937], [9.894, 1.383, 23.464], [1.142, 6.315, 21.648], [4.451, 3.748, 19.26], [6.559, 10.067, 19.845], [1.851, 4.358, 15.707], [0.866, 6.053, 15.609], [2.894, 3.829, 23.414], [1.143, 2.533, 23.041], [6.821, 8.441, 14.906], [4.254, 4.624, 17.499], [3.612, 6.438, 17.582], [5.813, 7.707, 12.195], [1.465, 1.644, 15.432], [7.593, 8.242, 11.765], [4.02, 8.661, 13.851], [4.057, 4.5, 12.239], [1.125, 9.197, 19.513], [2.841, 9.414, 16.292], [4.056, 3.99, 15.464], [1.644, 7.768, 14.675], [4.01, 8.714, 11.672], [7.613, 5.841, 14.337], [6.242, 2.726, 18.74], [8.718, 9.747, 12.257], [10.573, 8.832, 13.339], [2.852, 0.792, 17.161]]}, "run_times": ["melt and quench of 2 cells with the learned potential PET-MAD, 64 runs (162 atoms): 2,270 to 4,951 s each on 4 vCPUs (AMD EPYC, Intel Xeon).", "r²SCAN relaxation, 128 runs (162 atoms): 87 to 965 s each on 16 vCPUs (AMD EPYC, Intel Xeon).", "HSE06 single point, 4 runs (162 atoms): 624 to 1,263 s each on 16 vCPUs (AMD EPYC, Intel Xeon)."]}